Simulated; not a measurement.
{"formula": "Ti6TaIn3", "space_group": "P2_1/m", "property": "plasma frequency and Fermi velocity", "method": {"name": "r²SCAN", "program": "The DFT code and BoltzTraP2 26.3.1", "known_error": "In our tests on 28 metals, its plasma frequencies missed the measured ones by 13% in the median and were mostly too high, most of all in the magnets Fe and FeSn, at 1.7 and 2.6 times the measured."}, "notes": ["BoltzTraP2 interpolated the bands from 1145 irreducible k-points. The sums over the Fermi surface are at 300 K, without spin–orbit coupling. The plasma frequency is Drude's, unscreened. All electrons are taken to have one mean free path λ, which isn't calculated. Correlations that make electrons heavier are left out.", "These are the figures of the magnetic order that is given, and can change much with that order.", "The remaining notes are on the crystal's structure and ground state.", "r²SCAN can give a metal moments that are too large, or that the real one lacks, and can choose the wrong order."], "structure": {"cell": {"a": 8.131, "b": 4.718, "c": 10.053, "beta": 106.55}, "sites": [["Ti", "2e", 0.0526, 0.25, 0.3864], ["Ti", "2e", 0.1525, 0.25, 0.6964], ["Ti", "2e", 0.232, 0.25, 0.9851], ["Ti", "2e", 0.455, 0.25, 0.5878], ["Ti", "2e", 0.662, 0.25, 0.1974], ["Ti", "2e", 0.8693, 0.25, 0.8067], ["Ta", "2e", 0.9502, 0.25, 0.1009], ["In", "2e", 0.3442, 0.25, 0.284], ["In", "2e", 0.5514, 0.25, 0.8951], ["In", "2e", 0.7683, 0.25, 0.4943]], "relaxed_in": "r²SCAN", "starting_structure": "a calculated one from the Alexandria database"}, "values": {"plasma_frequency_eV": 1.54, "rms_fermi_velocity_1e5_m_per_s": 1.77, "resistivity_times_mean_free_path_1e-16_ohm_m2": 39.7, "lowest_plasma_frequency_eV": 1.23, "highest_plasma_frequency_eV": 1.75, "resistivity_times_mean_free_path_along_best_axis_1e-16_ohm_m2": 32.5, "resistivity_times_mean_free_path_along_worst_axis_1e-16_ohm_m2": 58.3, "spin_polarisation_of_current_percent": 34}, "ground_state": {"method": "r²SCAN", "program": "dft", "energy_above_hull_meV_per_atom": 23, "magnetic_order": "ferrimagnetic"}, "notes_on_the_results": {"notes": ["The plasma frequency is 1.75 eV at 6° from c, 1.59 along b and 1.23 at 6° from the normal to the bc plane, with a root mean square of 1.54.", "The resistivity times λ is 32.5 × 10⁻¹⁶ Ω m² at 5° from c, 36.2 along b and 58.3 at 5° from the normal to the bc plane, with a harmonic mean of 39.7.", "The mean plasma frequency is 1.26 eV for the majority spin and 0.89 eV for the minority spin, which add in squares. In these sums the two spins have 0.27 and 0.27 states per eV and atom, with root-mean-square velocities of 2.05 and 1.44 × 10⁵ m/s. With one relaxation time, the current's spin polarisation is 34%, in favour of the majority spin."]}, "run_times": {"this_property": ["r²SCAN single point with band energies, 9 runs (20 atoms, 240 k-points, spin-polarised): from 2.5 min (bands at 381 k-points) to 5.0 min (bands at 320 k-points) on 16 vCPUs (Intel Xeon), summing to 33 min.", "BoltzTraP2, band interpolation and Boltzmann transport, 4 runs (20 atoms): from 5 s (26 bands, 63 irreducible k-points) to 11 s (27 bands, 1,145 irreducible k-points) on 4 vCPUs (AMD EPYC), summing to 27 s.", "Together these used 8.9 vCPU-hours."]}}